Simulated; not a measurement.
{"formula": "ThOSe", "space_group": "P4/nmm", "property": "Seebeck coefficient against doping and temperature", "of": {"carriers": "holes"}, "method": {"name": "Boltzmann equation at a constant relaxation time, on HSE06's bands with spin–orbit coupling, as our own script fitted them to its levels and r²SCAN's", "program": "The DFT code and BoltzTraP2 26.3.1", "known_error": "In our only tests with gaps over 1 eV in r²SCAN, on three oxides and TiCoSb, whose gaps reach 2.2 eV, it fell short of all 14 measured coefficients, typically by a third."}, "notes": ["BoltzTraP2 interpolated the bands from 94 k-points that symmetry leaves distinct, and misses further points near the edges by about 1 meV.", "Each mass is that of one parabolic band with as many holes and the same conductivity or Seebeck coefficient.", "The values without an axis are for grains of all orientations side by side.", "While one sign of carrier conducts, the coefficient depends on how the relaxation time changes with energy, and not on its length. The second set of values has scattering in proportion to the density of states, which in doped crystals missed measurements by more, nearly always falling short, and sometimes had the wrong sign.", "Doping only moves the Fermi level in the static crystal's bands, which is crude at 10²¹ per cm³. Phonon drag and polarons are left out, and whether the crystal can be so doped or so heated isn't calculated.", "The remaining notes are on the crystal's structure and ground state.", "The gap in r²SCAN is typically 20 to 30% too narrow, by our tests.", "With spin–orbit coupling a gap in r²SCAN is usually too narrow, so it needn't be nearer the real one than the gap without."], "values": {"net_doping_per_cm3": [1e+18, 1e+19, 1e+20, 1e+21], "seebeck_coefficient_microvolt_per_K": {"300 K": [374, 189, 78, 27], "600 K": [493, 301, 150, 53], "900 K": [574, 379, 206, 78]}, "seebeck_coefficient_with_scattering_by_density_of_states_microvolt_per_K": {"300 K": [311, 129, 16, 3], "600 K": [406, 214, 62, 9], "900 K": [473, 278, 108, 17]}, "seebeck_coefficient_by_axis_microvolt_per_K": {"a": {"300 K": [372, 186, 73, 29], "600 K": [488, 296, 145, 56], "900 K": [570, 375, 203, 84]}, "c": {"300 K": [389, 205, 95, 23], "600 K": [519, 327, 168, 42], "900 K": [594, 398, 216, 59]}}, "conductivity_over_relaxation_time_1e18_per_ohm_m_s": {"300 K": [0.07, 0.66, 4.8, 34], "600 K": [0.056, 0.54, 4.6, 33], "900 K": [0.047, 0.46, 4.2, 31]}, "conductivity_over_relaxation_time_by_axis_1e18_per_ohm_m_s": {"a": {"300 K": [0.089, 0.84, 5.8, 39], "600 K": [0.069, 0.67, 5.4, 38], "900 K": [0.057, 0.56, 5.0, 36]}, "c": {"300 K": [0.031, 0.31, 2.8, 24], "600 K": [0.029, 0.29, 2.8, 22], "900 K": [0.028, 0.28, 2.7, 20]}}, "undoped_seebeck_coefficient_microvolt_per_K": {"900 K": -130}, "undoped_seebeck_coefficient_with_scattering_by_density_of_states_microvolt_per_K": {"900 K": -256}, "undoped_seebeck_coefficient_by_axis_microvolt_per_K": {"a": {"900 K": -157}, "c": {"900 K": -4}}, "undoped_conductivity_over_relaxation_time_1e18_per_ohm_m_s": {"900 K": 0.0008}, "undoped_conductivity_over_relaxation_time_by_axis_1e18_per_ohm_m_s": {"a": {"900 K": 0.00099}, "c": {"900 K": 0.00042}}, "undoped_carriers_of_each_sign_per_cm3": {"900 K": 7200000000000000.0}, "fermi_level_below_the_valence_band_top_eV": {"300 K": [-0.05, 0.02, 0.15, 0.44], "600 K": [-0.16, -0.04, 0.12, 0.43], "900 K": [-0.31, -0.13, 0.08, 0.41]}, "conductivity_mass_in_electron_masses": {"300 K": [0.4, 0.43, 0.59, 0.83], "600 K": [0.51, 0.52, 0.62, 0.87], "900 K": [0.6, 0.61, 0.67, 0.92]}, "seebeck_mass_in_electron_masses": {"300 K": [0.4, 0.4, 0.58, 0.91], "600 K": [0.5, 0.51, 0.66, 0.9], "900 K": [0.63, 0.64, 0.72, 0.91]}, "highest_power_factor_over_relaxation_time_1e10_W_per_m_K2_s": {"300 K": 3.8, "600 K": 13, "900 K": 23}, "doping_at_that_power_factor_per_cm3": {"300 K": 3e+20, "600 K": 3e+20, "900 K": 4e+20}, "seebeck_coefficient_at_that_power_factor_microvolt_per_K": {"300 K": 57, "600 K": 96, "900 K": 125}, "with_a_coefficient_of_at_least_100_microvolt_per_K": {"highest_power_factor_over_relaxation_time_1e10_W_per_m_K2_s": {"300 K": 2.5, "600 K": 13}, "doping_at_that_power_factor_per_cm3": {"300 K": 2e+19, "600 K": 3e+20}, "seebeck_coefficient_at_that_power_factor_microvolt_per_K": {"300 K": 135, "600 K": 101}}, "gap_of_these_bands_eV": 1.36}, "structure": {"origin_choice": 2, "cell": {"a": 4.038, "c": 7.071}, "sites": [["Th", "2c", 0.25, 0.25, 0.1876], ["O", "2a", 0.75, 0.25, 0], ["Se", "2c", 0.25, 0.25, 0.6384]], "relaxed_in": "r²SCAN", "starting_structure": "a measured one from the Crystallography Open Database"}, "ground_state": {"method": "r²SCAN", "program": "dft", "energy_above_hull_meV_per_atom": 0, "magnetic_order": "none"}, "notes_on_the_results": {"notes": ["The bands are r²SCAN's, corrected by a fit to HSE06's own levels at 43 k-points. Near the edges the fit misses a point that is left out of it by about 3 meV, on average.", "The bands have a gap of 1.36 eV, against a gap of 1.03 eV in r²SCAN with spin–orbit coupling. HSE06 places f bands only roughly, so these results would be unreliable if the narrow f bands of Th lay near a band edge, which this calculation doesn't tell.", "Within 0.3 eV of their top, the valence bands have maxima at Γ (one valley) and at Γ (one valley, 0.17 eV lower).", "The undoped values hang on the gap, and the coefficient above all on the assumption that electrons and holes have the same relaxation time. At 900 K they hold only for a perfect crystal, since a real one's defects can outnumber so few carriers. At 300 and 600 K the gap is too wide for the sums to give them.", "The highest power factor is sought among the dopings of 10¹⁷ to 10²¹ per cm³ that give the coefficient the carriers' own sign, and leave the Fermi level within 0.5 eV of the gap. At 300 and 600 K its coefficient is under 100 μV/K in size, so the carriers' own conduction of heat would leave a poor thermoelectric."]}, "run_times": {"this_property": ["r²SCAN+SOC single point with band energies, 2 runs (6 atoms, 72 k-points): 5 s (bands at 48 k-points) and 8 s (bands at 50 k-points) on 16 vCPUs.", "r²SCAN+SOC single point with band energies, 2 runs (6 atoms, 72 k-points): 17 s (bands at 12 k-points) and 20 s (bands at 24 k-points) on 4 vCPUs (Intel Xeon).", "Gaussian-process model of a hybrid's correction to the bands, 3 runs: 1 s each on 4 vCPUs (AMD EPYC), summing to 3 s.", "HSE06+SOC single point with band energies, 2 runs (6 atoms, 75 k-points, light settings): 90 s (bands at 13 k-points) and 2.4 min (bands at 18 k-points) on 16 vCPUs (Intel Xeon).", "BoltzTraP2, band interpolation and Boltzmann transport (6 atoms, 5 bands, 94 irreducible k-points): 3 s on 4 vCPUs (AMD EPYC).", "BoltzTraP2, band interpolation and search for valleys (6 atoms, 5 bands, 94 irreducible k-points): 2 s on 4 vCPUs (AMD EPYC).", "Together these used 69 vCPU-minutes."]}}